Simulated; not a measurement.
{"formula": "Ca2Ir2ZnGa3", "space_group": "Cm", "property": "Mössbauer parameters", "of": {"nucleus": "193Ir"}, "method": {"name": "r²SCAN", "program": "dft", "known_error": "These runs use's own PAW data, which differ from the ground state's."}, "notes": ["Spin–orbit coupling is left out, which can move the gradients at and beside Ir. In our tests it moved some heavy elements' by next to nothing, and Bi's in Bi₂Se₃ by over half."], "structure": {"cell": {"a": 10.48, "b": 4.149, "c": 7.089, "beta": 90.62}, "sites": [["Ca", "2a", 0, 0, 0], ["Ca", "2a", 0.127, 0, 0.5044], ["Ir", "2a", 0.2766, 0, 0.9985], ["Ir", "2a", 0.8479, 0, 0.5159], ["Zn", "2a", 0.402, 0, 0.3113], ["Ga", "2a", 0.411, 0, 0.6971], ["Ga", "2a", 0.7144, 0, 0.8121], ["Ga", "2a", 0.7329, 0, 0.201]], "relaxed_in": "r²SCAN", "starting_structure": "a calculated one from the Open Quantum Materials Database"}, "values": {"sites": {"Ir1": {"isomer_shift_mm_per_s": 0.81, "quadrupole_splitting_mm_per_s": 1.64, "Vzz_1e21_V_per_m2": 10.2, "asymmetry": 0.5, "Vzz_axis": "at 83° to its shortest bond (to Ga)"}, "Ir2": {"isomer_shift_mm_per_s": 0.87, "quadrupole_splitting_mm_per_s": 1.24, "Vzz_1e21_V_per_m2": 7.82, "asymmetry": 0.39, "Vzz_axis": "at 80° to its shortest bond (to Ga)"}}, "mean_isomer_shift_mm_per_s": 0.84}, "ground_state": {"method": "r²SCAN", "program": "dft", "energy_above_hull_meV_per_atom": 39, "magnetic_order": "none"}, "notes_on_the_results": {"notes": ["The parameters are for atoms at rest. Velocities are for the γ ray of 73 keV. The splitting has the sign of eQVzz, for the ground level's tabulated quadrupole moment Q of +751 mb (Stone, IAEA, INDC(NDS)-0833, 2021). A site's number counts its element's sites in the structure's order.", "By Löwdin's projections in the DFT code, Ir1's d orbitals hold 8.25 electrons, and dxy + dx²−y² − (dxz + dyz)/2 − dz² is −0.08, with z along the axis of Vzz; Ir2's d orbitals hold 8.30 electrons, and dxy + dx²−y² − (dxz + dyz)/2 − dz² is −0.08, with z along the axis of Vzz. These counts move charge from anions to cations, so they compare only between sites with like neighbours, and to about 0.03 electron. A positive imbalance makes Vzz more positive, but uneven p orbitals, which aren't counted, often outweigh it.", "The isomer shift is against Ir metal, from the density at the nucleus by a straight line that is fitted to the measured shifts of 7 sites. So few sites make the known error itself unsure, and five of them are complex ions, which we calculated in salts of our own choice."]}, "run_times": {"this_property": ["r²SCAN single point with electric field gradients (8 atoms, 2,560 k-points): 55 s on 16 vCPUs (Intel Xeon).", "r²SCAN single point with electric field gradients on a coarser k-mesh as a check (8 atoms, 1,296 k-points): 4.4 min on 4 vCPUs (Intel Xeon).", "r²SCAN single point (8 atoms, 576 k-points): 29 s on 16 vCPUs (AMD EPYC).", "Together these used 40 vCPU-minutes."]}}